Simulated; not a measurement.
{"formula": "Rb2Hg3S4", "space_group": "Ibam", "property": "point defect", "of": {"defect": "F on S's site"}, "method": {"name": "r²SCAN+rVV10 supercell at one k-point, searched from several starting structures in PBEsol, corrected for its size, and set against HSE06's band edges", "program": "VASP 6.6.1, with our DFT code for the band edges and the permittivity, and pydefect 0.10.1 for the correction"}, "notes": ["Charges from +1 to −1 were calculated, in a supercell of 54 atoms whose images lie 11.3 Å apart. There, at one mean-value k-point, away from Γ, VASP relaxed 13 defect structures with PBEsol, and then, with r²SCAN+rVV10, the best at each charge that the defect held. A relaxation stops, often at its first step in the second functional, once it is predicted to gain under 4 meV more in the first or 8 meV in the second, and that gain is counted. One that runs out of steps may have up to 50 meV left. The size correction (after Kumagai and Oba) uses a static permittivity of 9 to 28 by axis.", "The remaining notes are on the crystal's structure and ground state.", "The gap in r²SCAN+rVV10 is typically 20 to 30% too narrow, by our tests."], "caution": "Some of these results are doubtful; see the notes after them.", "values": {"host_band_gap_eV": 2.73, "stable_charges": [1, -1], "transition_levels": [{"charges": "+1/-1", "above_valence_band_eV": 1.52, "below_conduction_band_eV": 1.21}], "formation_energy_with_fermi_level_at_valence_band_top_eV": {"+1": -0.14, "0": 1.66, "-1": 2.9}, "formation_energy_with_fermi_level_in_mid_gap_eV": 1.23, "growth_for_these_energies": {"favours_the_defect": "most", "chemical_potentials_from_elements_at_0_K_eV": {"F": -3.59, "S": -0.48}, "in_equilibrium_with": ["elemental Hg", "solid HgS from the Materials Project", "solid RbF from the Materials Project"]}, "capture_of_a_carrier": {"charge_before": 0, "captures": "electron", "zero_phonon_line_eV": 1.49, "relaxation_energy_eV": 0.74, "mean_phonon_energy_meV": 23, "huang_rhys_factor": 32.5, "classical_barrier_to_nonradiative_capture_eV": 0.19, "emission_peak_if_radiative_eV": 0.76, "emission_width_at_300_K_eV": 0.47}}, "structure": {"cell": {"a": 6.2, "b": 11.28, "c": 14.029}, "sites": [["Rb", "8j", 0.2379, 0.3797, 0], ["Hg", "4a", 0, 0, 0.25], ["Hg", "8g", 0, 0.3435, 0.25], ["S", "16k", 0.2256, 0.1316, 0.1354]], "relaxed_in": "r²SCAN+rVV10", "starting_structure": "a calculated one from the Open Quantum Materials Database"}, "ground_state": {"method": "r²SCAN+rVV10", "program": "our DFT code", "energy_above_hull_meV_per_atom": 0, "magnetic_order": "none"}, "notes_on_the_results": {"notes": ["Aligned by the mean electrostatic potential, HSE06's valence-band top lies 0.39 eV below r²SCAN+rVV10's, and its conduction-band bottom 0.23 eV above r²SCAN+rVV10's, whose gap is 2.11 eV with the supercell's settings. These values leave out spin–orbit coupling, which hardly changes the ground state's gap. Unless it is said below, a deep level stays put while those edges move, so its depth changes by that edge's shift.", "The level (+1/−1) takes more than one electron at once (negative U), and there the charge 0 lies 0.28 eV higher.", "At a charge of +1, it has 1 Hg at 2.25 Å and 2 Rb at 2.86 Å, where S had 2 Hg at 2.36 to 2.60 Å (of which 1 Hg is now 3.75 Å away), and lies 0.8 Å off the site. At a charge of −1, it has 4 Rb at 2.74 to 2.84 Å, 1 S at 2.94 Å and 2 Hg at 3.06 to 3.13 Å, where S had 2 Hg at 2.36 to 2.60 Å, and lies 1.2 Å off the site.", "At a charge of 0 the defect can capture an electron from the conduction-band bottom, which frees 1.49 eV. The atoms then move, by 9.5 amu^½ Å in mass-weighted distance, and give 0.74 eV to phonons, so the emission peaks at 0.76 eV. Of that relaxation, 0.23 eV is the correction for the cell's size, mostly for the ions' polarisation beyond it. The motion and its forces are only those within the cell. By the forces that set off that motion, the phonons' mean energy is 23 meV, and so the Huang–Rhys factor is 33. That makes the band 0.30 eV wide at half its height in the cold, and 0.47 eV at 300 K. The two states' parabolas cross 0.19 eV up, which is the classical barrier to capture without light. Any error in HSE06's gap passes into these energies. This capture is at the level (0/−1), 1.24 eV above the valence-band top and 1.49 eV below the conduction-band bottom. That isn't among the levels above, since the state at a charge of 0 misses being stable by 0.28 eV where it comes nearest. In that state, with one unpaired electron and 83% of the atoms' spin on two Hg, three S and one F, it has 1 Hg at 2.40 Å and 3 Rb at 2.78 to 2.83 Å, where S had 2 Hg at 2.36 to 2.60 Å (of which 1 Hg is now 3.36 Å away), and lies 1.0 Å off the site. Stiff modes rule the phonons' mean energy, so the Huang–Rhys factor is a lower bound. In our tests in GaN, this method's emission peaks were 0.15 to 0.9 eV too low.", "F₂ is taken as no richer than at 1000 K and 1 bar, and all else is at 0 K. With the Fermi level less than 0.14 eV above the valence-band top its energy is below zero, so it would form until it had pushed the Fermi level back.", "Only the nearest neighbours are listed, so longer bonds may be left out. HSE06 often makes so wide a gap too narrow, by a few tenths of an eV or, in the widest, by over 2 eV, so levels may lie further from one edge or both than is given, and one just inside the true gap may be missed. The edges' error also passes into the formation energies of charged states, and of those with a shallow or localised carrier."], "on_the_method": {"known_error": "Twenty donors' levels were 0.15 eV from measured ones on average, but the seven deeper than 0.1 eV were 0.4 off and the worst 1.4; formation energies were 0.5 eV off for Schottky and Frenkel pairs, nearly all in halides, and a like calculation of neutral oxygen vacancies was 0.8 eV off."}}, "run_times": {"this_property": ["Our DFT code, r²SCAN single point, 2 runs (18 atoms): 13 s (24 k-points) and 29 s (80 k-points) on 4 vCPUs (Intel Xeon).", "Our DFT code, r²SCAN single point with band energies, 2 runs (18 atoms, 24 k-points): 11 s (bands at 33 k-points) and 16 s (bands at 59 k-points) on 16 vCPUs (Intel Xeon).", "Our DFT code, r²SCAN single point with band energies (18 atoms, 45 k-points, bands at 4 k-points): 19 s on 4 vCPUs (Intel Xeon).", "Our DFT code, HSE06 single point with band energies (18 atoms, 24 k-points, bands at 2 k-points): 3.3 min on 16 vCPUs (Intel Xeon).", "Our DFT code, r²SCAN DFPT Γ-point phonons, permittivity and Born charges with their ground state (18 atoms, 45 k-points, further k-points of its own for the field's response): 2.4 min on 16 vCPUs (Intel Xeon).", "pydefect, finite-size charge corrections, 13 runs: 2 to 3 s each on 4 vCPUs (AMD EPYC), summing to 27 s.", "Its runs, timed or not, include those on the perfect crystal, and any on an element, but not those behind its hull of competing phases."]}}